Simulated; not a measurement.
{"series": "CH3C(CH2)NH*, on the clean faces of conductors", "what_changes": "the face", "about": "These values are gathered from the members' own records, and the series may have further members that aren't given here. A pair of members is compared in the methods that have both. The methods disagree on it if two put it in opposite orders, each by more than any stated margin, and it's otherwise too close to tell if one is within that margin. Signs are counted likewise. A percentage is null where the mean size is within the margin. Agreement between methods doesn't show that they're right.", "quantities": [{"quantity": "the energy of 3 CH4(g) + NH3(g) → CH3C(CH2)NH* + 4.5 H2(g), in eV", "methods_and_checks": ["Plane-wave PAW DFT. rev-vdW-DF2 made the structures and vibrations, from starts that learned potentials proposed, and r²SCAN+rVV10, optB88-vdW and RPBE are single points on those structures. optB88-vdW is close kin to rev-vdW-DF2, so their agreement shows little, and RPBE has no dispersion, so it binds large fragments too weakly. A star marks what is adsorbed. Each fragment is alone in its cell on a clean face, where a film that grows is crowded and rough. Energies are electronic, with no zero-point energy unless they say so. Against 9 binding energies of H, O and small molecules on Ru, Rh and Ir, derived from measurements, the mean absolute error was 0.33 eV (29% of the mean size) in rev-vdW-DF2, 0.49 (43%) in r²SCAN+rVV10, 0.33 (29%) in optB88-vdW and 0.29 (25%) in RPBE. In rev-vdW-DF2, all of them were too strong. RPBE's error is mostly that of NH₃ and two alkanes, which it binds too weakly or not at all. In rev-vdW-DF2, 7 differences between them of over 0.2 eV (0.61 on average) were 25% off, and 100% had the right sign. So rev-vdW-DF2 missed our pass mark (0.2 eV and 25%, with differences under 50% off and 85% right in sign). Trends between faces are barely tested. No measured case had a halogen, a precursor or a large ligand, or was on Mo or a compound."], "members": [{"member": "Cu(111)", "rev-vdW-DF2": 2.89, "r²SCAN+rVV10": 3.0, "optB88-vdW": 2.82, "RPBE": 4.3}, {"member": "HfN(100)", "rev-vdW-DF2": 1.28, "r²SCAN+rVV10": 1.35, "optB88-vdW": 1.07, "RPBE": 2.48}, {"member": "NiSi(111)", "rev-vdW-DF2": 1.2, "r²SCAN+rVV10": 1.3, "optB88-vdW": 1.16, "RPBE": 2.66}, {"member": "NiSi₂(111)", "rev-vdW-DF2": 2.07, "r²SCAN+rVV10": 2.34, "optB88-vdW": 1.99, "RPBE": 3.26}], "agreement": {"margin": 0.05, "all methods but RPBE": {"on_each_member's_sign": {"agree": 4, "disagree": 0}, "on_each_pair's_order": {"agree": 5, "disagree": 1}}, "all methods": {"on_each_member's_sign": {"agree": 4, "disagree": 0}, "on_each_pair's_order": {"agree": 5, "disagree": 1}}, "r²SCAN+rVV10 against rev-vdW-DF2": {"on_each_member's_sign": {"agree": 4, "disagree": 0}, "on_each_pair's_order": {"agree": 5, "disagree": 0, "too_close_to_tell": 1}, "mean_difference": 0.138, "mean_absolute_difference_as_percent_of_the_mean_size": 7.4, "mean_absolute_difference_in_changes_between_members_as_percent_of_their_mean_size": 10.4}, "optB88-vdW against rev-vdW-DF2": {"on_each_member's_sign": {"agree": 4, "disagree": 0}, "on_each_pair's_order": {"agree": 5, "disagree": 1}, "mean_difference": -0.1, "mean_absolute_difference_as_percent_of_the_mean_size": 5.4, "mean_absolute_difference_in_changes_between_members_as_percent_of_their_mean_size": 8.9}, "RPBE against rev-vdW-DF2": {"on_each_member's_sign": {"agree": 4, "disagree": 0}, "on_each_pair's_order": {"agree": 5, "disagree": 1}, "mean_difference": 1.31, "mean_absolute_difference_as_percent_of_the_mean_size": 70.7, "mean_absolute_difference_in_changes_between_members_as_percent_of_their_mean_size": 17.4}}}]}